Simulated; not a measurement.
{"formula": "ZnVTeO6", "space_group": "C2/c", "property": "magnetic ordering temperature, exchange couplings and magnons", "method": {"name": "r²SCAN fit to collinear orders' energies, with a classical Monte Carlo", "program": "The DFT code and UppASD 6.0.2", "known_error": "On insulators in our tests, it came within a quarter of the measured ordering temperature for 8 of 17, and was mostly too high."}, "notes": ["These values belong to the calculated collinear order, which may well not be the real one, and another order would have others.", "The couplings are from the energies of collinear orders, with the relaxed crystal held. 16 runs were made, in cells of up to 36 atoms. The k-meshes have 48 to 96 points.", "The Curie–Weiss temperature is much rougher than an ordering temperature, and can have the wrong sign where couplings compete.", "A coupling's neighbours are the number of such pairs that an atom of its first site has, on average.", "With the same couplings, quantum spins S would have mean-field and Curie–Weiss temperatures (S + 1)/S times as large as these classical ones.", "The values leave out spin–orbit coupling.", "The remaining notes are on the crystal's structure and ground state.", "r²SCAN can choose the wrong magnetic order, or give one to a crystal that really has none."], "caution": "The crystal's structure or ground state is in some doubt; see the notes after the results.", "values": {"curie_temperature_K": 27, "mean_field_temperature_K": 44, "curie_weiss_temperature_K": 44, "model_keeps_the_order": true, "magnon_bandwidth_meV": 44, "spin_wave_stiffness_meV_Å2": 55, "exchange_stiffness_pJ_per_m": 0.22, "mean_spins_with_what_they_induce_μB": {"V": 1.0}, "chief_couplings": [{"pair": "V–V", "distance_Å": 4.94, "neighbours": 2, "J_meV": 0.05}, {"pair": "V–V", "distance_Å": 5.1, "neighbours": 4, "J_meV": 2.66}, {"pair": "V–V", "distance_Å": 5.3, "neighbours": 2, "J_meV": 0.03}, {"pair": "V–V", "distance_Å": 5.37, "neighbours": 2, "J_meV": 0.18}, {"pair": "V–V", "distance_Å": 5.37, "neighbours": 2, "J_meV": 0.01}, {"pair": "V–V", "distance_Å": 7.26, "neighbours": 2, "J_meV": 0.06}]}, "structure": {"cell": {"a": 4.942, "b": 8.933, "c": 8.965, "beta": 90.82}, "sites": [["Zn", "4a", 0, 0, 0], ["V", "4e", 0, 0.3339, 0.25], ["Te", "4e", 0, 0.6566, 0.25], ["O", "8f", 0.145, 0.492, 0.1342], ["O", "8f", 0.1772, 0.1669, 0.1314], ["O", "8f", 0.1828, 0.1892, 0.6363]], "relaxed_in": "r²SCAN", "starting_structure": "a calculated one from the Alexandria database"}, "ground_state": {"method": "r²SCAN", "program": "dft", "energy_above_hull_meV_per_atom": 87, "magnetic_order": "ferromagnetic", "kind_of_order_is_decided_in_this_method": false}, "notes_on_the_results": {"notes": ["They are fitted to E = −Σ J e·e over pairs of unit vectors, so a positive J favours parallel spins. There are 7 couplings, out to 9.0 Å, which take in those of longer bonds. Of the couplings, 1 is too small to tell from none, and taken as none. The fit has no separate term for 7 bonds within that reach, the shortest at 7.35 Å, so their couplings are either missing or taken in by others. The fit misses the energies by 0.00 meV per spin, where those energies span 11 meV per spin.", "All of one atom's couplings add up to: V +11.3 meV.", "In the model this order is stable against every small turn, so no spiral, canting or other order lies lower.", "The magnons are from linear spin-wave theory without anisotropy. Their stiffness is the geometric mean of three principal values that run from 11 to 210 meV Å².", "The remaining notes are on the crystal's structure and ground state.", "The crystal's relaxation began in space group P-31c with 18 atoms in the primitive cell, and didn't keep that symmetry.", "The magnetic order is undecided, since the lowest states are too close to rank with confidence.", "The gap depends on the order: in r²SCAN and on the same k-points, another state, with opposed spins and no net moment, has a gap that is 0.06 eV wider.", "Without a U, the gap in r²SCAN of a compound with moments on an open d shell can be several times too narrow."]}, "run_times": {"this_property": ["r²SCAN single point, 16 runs (spin-polarised): from 8 s (18 atoms, 96 k-points) to 32 s (36 atoms, 48 k-points) on 16 vCPUs, summing to 5.5 min.", "UppASD, classical Heisenberg Monte Carlo temperature scan with the model's ground state and spin waves (2 spins and 14 couplings per cell, supercells of some thousands of spins): 44 s on 16 vCPUs (AMD EPYC).", "Together these used 99 vCPU-minutes."]}}